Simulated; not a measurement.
{"formula": "SiC", "crystal": "4H-SiC", "space_group": "P6_3mc", "property": "how much a point defect lowers the lattice thermal conductivity", "of": {"defect": "Sn on C's site", "site": "2b (0.3333, 0.6667, 0.4381)", "charge": 1, "unpaired_electrons": 1, "guest's_distance_from_that_site_in_r²SCAN_Å": 0.04, "masses_amu": {"Sn": 118.7, "C": 12.0}, "1e20_per_cm3_as_percent_of_the_atoms": 0.1}, "series": ["Defects on C's site in 4H-SiC, at a charge of +1, as scatterers of heat", "Sn on C's site in 4H-SiC, at each charge, as a scatterer of heat", "Sn on C's site in different crystals, at a charge of +1, as a scatterer of heat"], "method": {"programs": "VASP 6.6.1 for the forces, phono3py 4.13 for three-phonon scattering and the Boltzmann equation, FourPhonon 1.3 for four-phonon scattering, and our own scripts for the sum over the three lowest branches, isotope scattering (by Tamura's formula), relaxations, force constants and T-matrix", "steps": ["The defect's spin and starting structure were taken from a separate search of ours in VASP, among several structures. By that search's energies in r²SCAN, set against HSE06's band edges, this is its stable charge for Fermi levels from 0.57 to 1.1 eV above the valence-band top, in a gap of 3.14 eV.", "It was relaxed in r²SCAN in supercells of 72 and 256 sites, and from r²SCAN's structure in HSE06 and in PBEsol in 72, each at that method's own lattice constants, in a uniform background charge, with its spin held. Since one k-point can distort a defect in the small supercell, r²SCAN relaxed it there with 3 symmetric ones, and the force that one alone then leaves was taken out of the other two methods' relaxations. Its distances and stretching constants are given for the large supercell in r²SCAN, and for the small one in the other two. ", "In each of those, force constants were calculated for the guest and its first neighbours, and for any far-moved or spin-bearing atoms and their neighbours, by moves of ±0.02 Å, with symmetry used for equivalent atoms. HSE06 and PBEsol take the change from the small supercell to the large one from r²SCAN. Further out, to about 8 Å, the change in the force constants comes from the defect's strain and the pure crystal's third-order constants.", "Each phonon's rate of scattering is the T-matrix's, which holds to all orders for one defect in an endless crystal (after Mingo and others, 2010). It's averaged over the defect's orientations, multiplied by the concentration, and added to the phonon's other rates. A rate that is given for a frequency is a weighted mean over the phonons within about 12% of it, each scaled to it as the fourth power (or within about 20% and as the square, for the pure crystal's). So near a sharp resonance it can be far from the rate at that very frequency. Mass and bonds interfere, so their separate parts don't add up to the whole. A resonance here is a frequency at which one scattering channel's phase shift rises through an odd multiple of π/2, where that channel scatters as strongly as it can. It may be sharp or very broad, and is counted only if the shift goes on by at least 0.1π before it falls back. The shifts are found with the crystal's spectrum smoothed over about 0.2% of its highest frequency, so a resonance that needs a sharper feature of that spectrum, such as a flat band's edge, isn't counted. In 200 tests on coarser grids of frequencies and wavevectors, 96% gave the same result within 3%. In the others the lowest resonance moved by up to 60%, or was found on only one grid.", "The pure crystal was relaxed in each method, at 0 K and with no thermal expansion. HSE06's was relaxed in r²SCAN with the hybrid's change in the forces and stress added, as found in a supercell of 72 atoms.", "Its harmonic force constants come from moving each atom by ±0.02 Å, in r²SCAN in a supercell of 256 atoms. HSE06's and PBEsol's are those, plus the method's own difference from r²SCAN in 72 atoms. Each supercell has one k-point, away from Γ, and a cutoff of 420 eV. The dipoles' long-range part has VASP's Born charges in PBEsol, and the electronic permittivity in r²SCAN from our DFT code. It's multiplied by 1.02 in HSE06 and 0.92 in PBEsol, as fitted to their distant force constants.", "Its third- and fourth-order constants were fitted to the forces in small, randomly shaken supercells, in r²SCAN and in PBEsol. HSE06 has no fit of its own. It takes r²SCAN's, with the third order multiplied by 1.03, the ratio of the two methods' cubic forces in one shaken supercell.", "The conductivity is the lattice's alone, with three-phonon, four-phonon and natural isotope scattering, and is a mean over directions unless one is named. Relaxation times were summed over a mesh of 3,703 wavevectors, except in the three lowest branches, which our own script summed over 6,000 distinct ones that crowd towards Γ. There the three- and four-phonon rates are interpolated, with the three-phonon ones near Γ calculated on meshes two and four times as fine. For longer waves than were calculated, both are taken to fall as the square of the frequency. What the full solution of the Boltzmann equation adds to the relaxation times' result was taken from a mesh of 1,125 wavevectors, and the tunnelling between branches was added."], "known_error": "This method missed our pass mark against measurements at 300 K. For 11 impurities that give few free carriers, r²SCAN's added thermal resistivity is typically off by a factor of 1.6, either way, where the mark was 1.5. The worst three are off by 2.5 to 3, and the conductivity itself typically by 22%. Of 21 pairs of their samples that differ clearly, 15 are in the right order. A twelfth impurity gave no result. It's much worse for dopants that give free carriers. For five in Si, 3C-SiC and GaN, the measured added resistivity is typically four times r²SCAN's, and can be far more, probably because the carriers' own scattering is left out. So these values aren't those of a crystal with that many free carriers. The change in the force constants is cut off beyond the nearest atoms, in every method alike. Against r²SCAN's own forces for a frozen sound wave, on ten dopants, that put the bonds' part of the scattering off by about 10% in the middle of the acoustic band, and by a typical factor of 1.5 (2.7 at worst) at the lowest frequencies tested, either way. Against published calculations of 12 defects, r²SCAN's added resistivity is within 40% for nine. For three shallow dopants it's about two to four times smaller than theirs, which we haven't explained."}, "results": {"r²SCAN": {"mean_conductivity_at_300_K_without_free_carriers_W_per_m_K": {"pure": 412, "1e17 per cm³": 406, "1e18 per cm³": 372, "1e19 per cm³": 265, "1e20 per cm³": 112, "1e21 per cm³": 32.0}, "defects_per_cm3_that_lower_it_by": {"a tenth": 1e+18, "half": 2.3e+19}, "with_1e20_defects_per_cm3": {"fall_at_300_K_percent": 73, "added_thermal_resistivity_at_300_K_m_K_per_kW": 6.5, "conductivity_at_300_K_with_part_of_the_scattering_W_per_m_K": {"the change of mass alone": 146, "the change of the bonds alone": 168}, "other_conductivities_W_per_m_K": {"across c, at 300 K": {"pure": 438, "with_defects": 112}, "along c, at 300 K": {"pure": 361, "with_defects": 110}, "at 200 K": {"pure": 898, "with_defects": 160}, "at 400 K": {"pure": 260, "with_defects": 90.0}, "at 600 K": {"pure": 150, "with_defects": 67.4}, "with boundaries that limit free paths to 20 nm, at 300 K": {"pure": 32.1, "with_defects": 22.1}, "with boundaries that limit free paths to 100 nm, at 300 K": {"pure": 93.8, "with_defects": 41.4}, "with boundaries that limit free paths to 1000 nm, at 300 K": {"pure": 233, "with_defects": 61.3}}, "below_which_half_of_the_heat_is_carried_by_relaxation_times_at_300_K": {"frequency_THz": {"pure": 5.1}, "free_path_nm": {"pure": 700}}, "mean_scattering_rates_of_phonons_at_300_K_per_ns": {"2 THz": {"by_the_defects": 3.1, "by_their_mass_alone": 1.3, "by_their_bonds_alone": 0.82, "in_the_pure_crystal": 1.9}, "3 THz": {"by_their_mass_alone": 11, "in_the_pure_crystal": 6.6}, "4 THz": {"by_the_defects": 650, "by_their_mass_alone": 78, "by_their_bonds_alone": 18, "in_the_pure_crystal": 6.6}, "6 THz": {"by_the_defects": 140, "by_their_mass_alone": 310, "by_their_bonds_alone": 130, "in_the_pure_crystal": 22}, "8 THz": {"by_the_defects": 190, "by_their_mass_alone": 79, "by_their_bonds_alone": 260, "in_the_pure_crystal": 30}, "12 THz": {"by_the_defects": 140, "by_their_mass_alone": 76, "by_their_bonds_alone": 120, "in_the_pure_crystal": 100}}}, "lowest_resonance": {"frequency_THz": 3.6}, "the_guest's_neighbours": [{"to": "2 Si", "distance_Å": 2.29, "stretching_constant_eV_per_Å2": 17.0}, {"to": "1 Si", "distance_Å": 2.3, "stretching_constant_eV_per_Å2": 15.1}, {"to": "1 Si", "distance_Å": 2.35, "stretching_constant_eV_per_Å2": 12.5}], "C's_neighbours_in_the_pure_crystal": [{"to": "3 Si", "distance_Å": 1.88, "stretching_constant_eV_per_Å2": 10.3}, {"to": "1 Si", "distance_Å": 1.89, "stretching_constant_eV_per_Å2": 9.6}], "principal_stiffnesses_against_moving_that_atom_alone_eV_per_Å2": {"Sn": [19.5, 25.2, 26.9], "C in the pure crystal": [25.0, 25.5, 25.5]}}, "HSE06": {"mean_conductivity_at_300_K_without_free_carriers_W_per_m_K": {"pure": 454, "1e17 per cm³": 446, "1e18 per cm³": 404, "1e19 per cm³": 276, "1e20 per cm³": 111, "1e21 per cm³": 31.3}, "defects_per_cm3_that_lower_it_by": {"a tenth": 8.8e+17, "half": 1.9e+19}, "with_1e20_defects_per_cm3": {"fall_at_300_K_percent": 75, "added_thermal_resistivity_at_300_K_m_K_per_kW": 6.8, "conductivity_at_300_K_with_part_of_the_scattering_W_per_m_K": {"the change of mass alone": 153, "the change of the bonds alone": 159}, "other_conductivities_W_per_m_K": {"across c, at 300 K": {"pure": 482, "with_defects": 111}, "along c, at 300 K": {"pure": 396, "with_defects": 111}, "at 200 K": {"pure": 973, "with_defects": 156}, "at 400 K": {"pure": 287, "with_defects": 90.8}, "at 600 K": {"pure": 165, "with_defects": 69.0}, "with boundaries that limit free paths to 20 nm, at 300 K": {"pure": 33.0, "with_defects": 22.4}, "with boundaries that limit free paths to 100 nm, at 300 K": {"pure": 98.2, "with_defects": 41.9}, "with boundaries that limit free paths to 1000 nm, at 300 K": {"pure": 251, "with_defects": 61.3}}, "below_which_half_of_the_heat_is_carried_by_relaxation_times_at_300_K": {"frequency_THz": {"pure": 5.1}, "free_path_nm": {"pure": 820}}, "mean_scattering_rates_of_phonons_at_300_K_per_ns": {"2 THz": {"by_the_defects": 3.9, "by_their_mass_alone": 1.3, "by_their_bonds_alone": 1.3, "in_the_pure_crystal": 1.8}, "3 THz": {"by_their_mass_alone": 11, "by_their_bonds_alone": 8.1, "in_the_pure_crystal": 6.0}, "4 THz": {"by_the_defects": 550, "by_their_mass_alone": 77, "by_their_bonds_alone": 35, "in_the_pure_crystal": 5.9}, "6 THz": {"by_the_defects": 170, "by_their_mass_alone": 300, "by_their_bonds_alone": 180, "in_the_pure_crystal": 20}, "8 THz": {"by_the_defects": 200, "by_their_mass_alone": 79, "by_their_bonds_alone": 250, "in_the_pure_crystal": 30}, "12 THz": {"by_the_defects": 140, "by_their_mass_alone": 75, "by_their_bonds_alone": 120, "in_the_pure_crystal": 91}}}, "lowest_resonance": {"frequency_THz": 3.5}, "the_guest's_neighbours": [{"to": "1 Si", "distance_Å": 2.28, "stretching_constant_eV_per_Å2": 18.2}, {"to": "3 Si", "distance_Å": 2.3, "stretching_constant_eV_per_Å2": 15.0}], "C's_neighbours_in_the_pure_crystal": [{"to": "3 Si", "distance_Å": 1.88, "stretching_constant_eV_per_Å2": 10.8}, {"to": "1 Si", "distance_Å": 1.89, "stretching_constant_eV_per_Å2": 10.1}], "principal_stiffnesses_against_moving_that_atom_alone_eV_per_Å2": {"Sn": [19.0, 24.8, 27.0], "C in the pure crystal": [25.8, 26.3, 26.3]}}, "PBEsol": {"mean_conductivity_at_300_K_without_free_carriers_W_per_m_K": {"pure": 415, "1e17 per cm³": 408, "1e18 per cm³": 373, "1e19 per cm³": 263, "1e20 per cm³": 109, "1e21 per cm³": 31.3}, "defects_per_cm3_that_lower_it_by": {"a tenth": 1e+18, "half": 2.2e+19}, "with_1e20_defects_per_cm3": {"fall_at_300_K_percent": 74, "added_thermal_resistivity_at_300_K_m_K_per_kW": 6.8, "conductivity_at_300_K_with_part_of_the_scattering_W_per_m_K": {"the change of mass alone": 141, "the change of the bonds alone": 166}, "other_conductivities_W_per_m_K": {"across c, at 300 K": {"pure": 440, "with_defects": 110}, "along c, at 300 K": {"pure": 363, "with_defects": 107}, "at 200 K": {"pure": 888, "with_defects": 153}, "at 400 K": {"pure": 262, "with_defects": 88.3}, "at 600 K": {"pure": 151, "with_defects": 66.3}, "with boundaries that limit free paths to 20 nm, at 300 K": {"pure": 31.6, "with_defects": 21.9}, "with boundaries that limit free paths to 100 nm, at 300 K": {"pure": 92.0, "with_defects": 41.3}, "with boundaries that limit free paths to 1000 nm, at 300 K": {"pure": 230, "with_defects": 61.2}}, "below_which_half_of_the_heat_is_carried_by_relaxation_times_at_300_K": {"frequency_THz": {"pure": 4.9}, "free_path_nm": {"pure": 850}}, "mean_scattering_rates_of_phonons_at_300_K_per_ns": {"2 THz": {"by_the_defects": 4.0, "by_their_mass_alone": 1.6, "by_their_bonds_alone": 0.89, "in_the_pure_crystal": 2.2}, "3 THz": {"by_the_defects": 210, "by_their_mass_alone": 13, "by_their_bonds_alone": 5.1, "in_the_pure_crystal": 6.0}, "4 THz": {"by_the_defects": 280, "by_their_mass_alone": 110, "by_their_bonds_alone": 20, "in_the_pure_crystal": 5.8}, "6 THz": {"by_the_defects": 130, "by_their_mass_alone": 220, "by_their_bonds_alone": 190, "in_the_pure_crystal": 23}, "8 THz": {"by_the_defects": 180, "by_their_mass_alone": 70, "by_their_bonds_alone": 200, "in_the_pure_crystal": 35}, "12 THz": {"by_the_defects": 140, "by_their_mass_alone": 83, "by_their_bonds_alone": 110, "in_the_pure_crystal": 100}}}, "lowest_resonance": {"frequency_THz": 3.3}, "the_guest's_neighbours": [{"to": "1 Si", "distance_Å": 2.3, "stretching_constant_eV_per_Å2": 16.5}, {"to": "1 Si", "distance_Å": 2.31, "stretching_constant_eV_per_Å2": 14.7}, {"to": "2 Si", "distance_Å": 2.31, "stretching_constant_eV_per_Å2": 13.8}], "C's_neighbours_in_the_pure_crystal": [{"to": "3 Si", "distance_Å": 1.88, "stretching_constant_eV_per_Å2": 10.4}, {"to": "1 Si", "distance_Å": 1.9, "stretching_constant_eV_per_Å2": 9.7}], "principal_stiffnesses_against_moving_that_atom_alone_eV_per_Å2": {"Sn": [18.0, 22.8, 24.3], "C in the pure crystal": [23.9, 24.5, 24.5]}}}, "structure": {"host": {"cell_in_Å": {"r²SCAN": {"a": 3.076, "c": 10.071}, "HSE06": {"a": 3.069, "c": 10.048}, "PBEsol": {"a": 3.079, "c": 10.08}}, "sites_in_r²SCAN": [["Si", "2a", 0.0, 0.0, 0.0], ["Si", "2b", 0.3333, 0.6667, 0.25], ["C", "2a", 0.0, 0.0, 0.1874], ["C", "2b", 0.3333, 0.6667, 0.4381]], "starting_structure": "a calculated one from the Alexandria database"}, "the_guest's_place_in_r²SCAN_as_fractions_of_the_cell": [0.325, 0.661, 0.434], "nearby_atoms_in_r²SCAN_in_Å_from_the_guest_with_x_along_a_and_y_in_the_plane_of_a_and_b": [["Sn", 0.0, 0.0, 0.0], ["Si", 0.06, -2.14, 0.82], ["Si", 0.02, 0.01, -2.3], ["Si", -1.82, 1.13, 0.83], ["Si", 1.89, 1.11, 0.84], ["C", -3.11, 0.03, 0.03], ["C", -1.54, -2.71, 0.03], ["C", 3.15, 0.01, 0.03], ["C", 1.59, 2.74, 0.03], ["C", 0.02, -1.83, -2.6], ["C", -1.57, 0.94, -2.6], ["C", 1.61, -2.74, 0.03], ["C", -1.57, 2.78, 0.03], ["C", 1.61, 0.93, -2.6], ["C", 0.02, -1.82, 2.65], ["C", -1.57, 0.94, 2.65], ["C", 1.59, 0.92, 2.65]]}, "notes": {"on all the methods": ["These values are for this defect alone, spread at random, with no clusters or precipitates. The higher concentrations may be far more than the crystal can dissolve.", "A charged defect comes with free carriers or with other defects that balance its charge, and their own scattering is left out, as is any heat that carriers conduct. For a shallow dopant, the free carriers can scatter more than the dopant does.", "The charge's pull on the ions is included only within the supercell. In 16 tests in r²SCAN, carrying it on to 11 Å by Coulomb's law typically raised the added resistivity by about 10% (from −4 to +21%), so it's probably a little low here, unless other charges screen that pull. The rates at the lowest frequencies typically rose by half, and at most nearly threefold, while some others fell. In 56 more tests it moved the lowest resonance by over 10% in about a tenth, and at most by a factor of two.", "Scattering by the defect's spin, or by its hopping between equivalent distortions, is left out.", "Spin–orbit coupling is left out.", "In r²SCAN, the added resistivity at 1e20 per cm³ changes by 4.7% without the finest mesh of wavevectors, by relaxation times.", "The pure crystal's own force constants and scattering rates were calculated once beforehand, in 392 core-hours, which the runs below leave out.", "VASP prints its BRMIX warning once in a charged cell's first, rough run, since that starts from neutral atoms' density. That one is harmless."], "on HSE06": ["Left free, it lost some of the symmetry of r²SCAN's structure in the small supercell, but gained under 1 meV by that. The single k-point lacks that symmetry too and is the likely cause, so it was relaxed again with the symmetry held, and that is the structure used."], "on PBEsol": ["Its highest filled level lies only 0.29 eV below the lowest empty one of that spin. The force constants are sensitive to that gap, and phonons may also scatter by exciting the electrons, which is left out."]}, "run_times": ["r²SCAN relaxation in VASP, 3 runs (72 to 256 atoms): 941 to 2,067 s each on 32 vCPUs (AMD EPYC, Intel Xeon).", "r²SCAN relaxation in VASP (72 atoms): 84 s on 16 vCPUs (AMD EPYC).", "r²SCAN force constants in VASP, 3 runs (72 atoms): 324 to 2,085 s each on 16 vCPUs (AMD EPYC).", "the change in the force constants, and the supercell's stability, 4 runs: 1 to 2 s each on 4 vCPUs (AMD EPYC, Intel Xeon).", "r²SCAN force constants in VASP, 17 runs (256 atoms): 2,585 to 6,982 s each on 32 vCPUs (AMD EPYC, Intel Xeon).", "the T-matrix, and the Boltzmann equation in phono3py, 3 runs: 261 to 450 s each on 16 vCPUs (AMD EPYC, Intel Xeon).", "the scattering's phase shifts, for any resonances, 3 runs: 56 to 82 s each on 16 vCPUs (AMD EPYC, Intel Xeon).", "HSE06 relaxation in VASP, 2 runs (72 atoms): 484 to 494 s each on 16 vCPUs (AMD EPYC, Intel Xeon).", "HSE06 single point, with the orbitals' phases, in VASP (72 atoms): 321 s on 16 vCPUs (AMD EPYC).", "HSE06 force constants in VASP, 6 runs (72 atoms): 782 to 3,711 s each on 16 vCPUs (AMD EPYC, Intel Xeon).", "PBEsol relaxation in VASP (72 atoms): 131 s on 16 vCPUs (Intel Xeon).", "PBEsol force constants in VASP (72 atoms): 1,606 s on 16 vCPUs (Intel Xeon)."]}